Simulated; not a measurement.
{"step": "Co(tmeda)Cl* → Co(tmeda)* + Cl*", "abbreviations": {"tmeda": "tetramethylethylenediamine, C6H16N2"}, "face": "CoSi₂(111)", "about": "Part of a network of reactions for the thermal atomic layer deposition of CoSi2 on itself. The slab was cut from the crystal at rev-vdW-DF2's lattice (a = 5.349 Å), and is 10.7 Å thick, with its lowest 50% of atoms held and Si outermost. In rev-vdW-DF2 it had the lowest surface energy of 18 endings of 9 low-index faces that aren't polar, each in its smallest cell, at chemical potentials midway between those of the film's equilibria with its two neighbouring solids. In rev-vdW-DF2's tests of this slab with Cl, CO and an adatom, a finer k-mesh than the energies' moved an energy of adsorption by up to 0.02 eV (1.6%), a wider cell (where the site was the same) by 0.01 eV (1.2%), and more held layers by 0.09 eV (7.5%), where the percentages are of those energies' mean size.", "method": "Plane-wave PAW DFT in our DFT code. rev-vdW-DF2 made the structures and vibrations, from starts that learned potentials proposed, and r²SCAN+rVV10, optB88-vdW and RPBE are single points on those structures. optB88-vdW is close kin to rev-vdW-DF2, so their agreement shows little, and RPBE has no dispersion, so it binds large fragments too weakly. A star marks what is adsorbed. Each fragment is alone in its cell on a clean face, where a film that grows is crowded and rough. Energies are electronic, with no zero-point energy unless they say so. The slab is Co48Si96, with its lowest 72 atoms held, in a cell of 1.49 nm² by 27.5 Å, with a dipole correction. Its k-mesh is 2×2 shifted for structures and 3×3 shifted for energies, which are extrapolated from a Gaussian smearing of 0.2 eV. Each energy had a search for lower electronic states. rev-vdW-DF2's also tested for a magnet, and the other methods have spin only where it found one. Wavenumbers are with the slab held still, so by the reduced mass the stretch of a bond to one of its atoms is too low, by up to about half where that atom is much the lighter. Reactants and products are each at their lowest found, and apart, from runs that aren't among those timed here. Atoms count as bonded within 1.22 times the sum of their covalent radii plus 0.1 Å, and hollows of different stacking aren't told apart.", "search": "The learned potential PET-MAD began 18 scans and 40 guesses with the bonds half made, and refined the lowest, which it also tried at 24 other places. Another learned potential climbed from 32 copies of the lowest tops. DFT tried 2 of the lowest paths, and a lower one may exist. Moves between sites and conformers are taken to be faster than the step. One calculator jumped between all these structures, which is the likely cause of any warning on its trajectory's energy.", "known_errors": ["Against 15 barriers of small molecules on Ru, Rh, Ir and NiAl, derived from measurements (three are those of functionals that match molecular beams, one of them RPBE), the mean absolute error was 0.41 eV (46% of the mean size) in rev-vdW-DF2, 0.50 (55%) in r²SCAN+rVV10, 0.35 (39%) in optB88-vdW and 0.16 (18%) in RPBE. On average rev-vdW-DF2 put the 7 from the gas 0.56 eV (77%) too low, the 5 splittings on the surface 0.29 eV (31%) too low and the 3 recombinations 0.28 eV (22%) too high. In rev-vdW-DF2, 29 differences between them of over 0.2 eV (0.87 on average) were 58% off, and 86% had the right sign. So rev-vdW-DF2 missed our pass mark (0.2 eV and 25%, with differences under 50% off and 85% right in sign). RPBE met it. Trends between faces are barely tested. No measured case had a halogen, a precursor or a large ligand, or was on Mo or a silicide.", "In all 26 whole reactions that were checked against tabulated enthalpies (of metal halides, carbonyls and RuO₄), all four methods put the way from the gaseous precursor to the film too far uphill, by a mean 1.6 to 1.9 eV a molecule (47% to 57% of the mean size). Their spread doesn't show this error, and how it's shared among the steps is unknown.", "A random 162 steps were searched again on PET-MAD alone, about three times as hard and from another seed. In rev-vdW-DF2 its top was over 0.1 eV lower (about 14% of a typical barrier) in 24, and that much higher in 11. Only 10 of the lower ones were converged saddles that lead to the products, and those were at most 0.5 eV lower.", "As a test of the program alone, VASP made r²SCAN+rVV10 single points on the same structures for 1099 steps of smaller fragments without spin. Its barriers differed from our DFT code's by a mean 0.004 eV (0.6% of their mean size), and by at most 0.03."], "outcome": "In DFT a rough band between a minimum of the reactants and one of the products showed no saddle above both, so the top is the highest minimum on it.", "top_above_the_reactants_eV": {"rev-vdW-DF2": 0.1, "r²SCAN+rVV10": 0.12, "optB88-vdW": 0.13, "RPBE": 0.16, "range": "0.06 eV, 47% of their mean size (0.03 eV without RPBE)"}, "reaction_energy_eV": {"rev-vdW-DF2": -0.38, "r²SCAN+rVV10": -0.41, "optB88-vdW": -0.35, "RPBE": -0.45, "range": "0.10 eV, 25% of their mean size (0.06 eV without RPBE)", "signs": "agree"}, "rates": {"about": "By transition-state theory, at kT/h over the highest in free energy of the top and the two sides, with no tunnelling, diffusion or count of equivalent paths. Where two fragments meet, a constant is per site, and is to be multiplied by both coverages. The adsorbate's atoms vibrate harmonically on a rigid slab, with imaginary modes and those under 50 cm⁻¹ raised to that, which understates the entropy of what is loosely bound.", "°C": [200, 300, 400], "forward": {"rev-vdW-DF2_zero_point_change_to_the_top_eV": -0.01, "rev-vdW-DF2_prefactor_over_the_top_at_300_°C_per_s": "2.5e+13", "log10_rate_constant_per_s": {"rev-vdW-DF2": [12.3, 12.6, 12.8], "r²SCAN+rVV10": [12.1, 12.4, 12.6], "optB88-vdW": [12.0, 12.3, 12.6], "RPBE": [11.7, 12.1, 12.3], "range": [0.6, 0.5, 0.5], "range_without_RPBE": [0.3, 0.3, 0.2]}}, "backward": {"rev-vdW-DF2_zero_point_change_to_the_top_eV": 0.0, "rev-vdW-DF2_prefactor_over_the_top_at_300_°C_per_s": "2.5e+13", "log10_rate_constant_per_s": {"rev-vdW-DF2": [8.2, 9.1, 9.9], "r²SCAN+rVV10": [7.6, 8.7, 9.4], "optB88-vdW": [8.1, 9.1, 9.8], "RPBE": [6.7, 7.9, 8.8], "range": [1.5, 1.2, 1.1], "range_without_RPBE": [0.6, 0.4, 0.5]}}}, "in_rev-vdW-DF2": {"apart": {"Co(tmeda)Cl*": "Co to 3 Co and 4 Si; N to 1 Si; Cl to 1 Si", "Co(tmeda)*": "Co to 3 Co and 4 Si; N to 1 Si", "Cl*": "Cl to 1 Co and 1 Si"}, "along_the_path": {"before": {"eV_against_the_top_on_the_structures_mesh": 0.0, "parting_Co1–Cl26_Å": 2.52, "bonded": "Co to 3 Co and 4 Si; N to 1 Si; Cl to 1 Co"}, "top": {"eV_against_the_top_on_the_structures_mesh": 0.0, "parting_Co1–Cl26_Å": 2.52, "bonded": "Co to 3 Co and 4 Si; N to 1 Si; Cl to 1 Co"}, "after": {"eV_against_the_top_on_the_structures_mesh": -0.67, "parting_Co1–Cl26_Å": 4.58, "bonded": "Co to 3 Co and 4 Si; N to 1 Si; Cl to 1 Si"}}, "at_the_top": {"bonds_to_the_slab_Å": {"Co1–Si(s)": [2.34, 2.38, 2.38, 2.44], "Co1–Co(s)": [2.51, 2.72, 2.74], "N17–Si(s)": [2.3], "Cl26–Co(s)": [2.34]}, "own_bonds_Å": {"Co1–N6": 2.16, "C2–N6": 1.49, "N6–C7": 1.49, "N6–C11": 1.49, "C11–C14": 1.52, "C14–N17": 1.49, "N17–C18": 1.48, "N17–C22": 1.48, "Co1–Cl26": 2.52}, "bader_charge_e": -0.26, "bader_charges_e": {"Co1": 0.13, "C2": 0.3, "N6": -0.92, "C7": 0.28, "C11": 0.29, "C14": 0.29, "N17": -1.0, "C18": 0.29, "C22": 0.29, "Cl26": -0.53}, "work_function_eV": {"clean": 5.15, "with_it": 3.68}, "d_band_centre_of_the_bonded_atoms_when_clean_eV": -1.25, "largest_move_of_a_slab_atom_Å": 0.2, "wavenumbers_cm-1": "28i 58 66 75 90 122 143 156 159 174 202 205 216 229 245 264 268 300 305 324 344 360 429 445 474 488 511 770 800 846 959 975 997 1010 1047 1054 1076 1088 1120 1133 1168 1171 1216 1225 1264 1298 1327 1377 1388 1392 1409 1412 1416 1421 1423 1424 1429 1439 1442 1447 1449 1457 2881 2892 2894 2899 2905 2910 2938 2950 2999 3004 3012 3026 3039 3045 3046 3067", "structure_Å": "Co1 0.00 0.00 0.86; C2 0.29 0.11 3.89; H3 -0.16 -0.89 3.92; H4 0.12 0.61 4.86; H5 1.36 0.00 3.71; N6 -0.35 0.90 2.80; C7 -1.81 0.89 3.06; H8 -2.01 1.25 4.09; H9 -2.20 -0.13 2.93; H10 -2.32 1.55 2.34; C11 0.11 2.31 2.90; H12 -0.33 2.86 2.06; H13 -0.31 2.74 3.83; C14 1.63 2.47 2.90; H15 2.09 1.70 2.26; H16 2.02 2.33 3.93; N17 2.10 3.79 2.40; C18 3.51 3.97 2.82; H19 3.90 4.90 2.40; H20 3.57 4.00 3.93; H21 4.12 3.14 2.44; C22 1.31 4.91 2.94; H23 1.74 5.86 2.58; H24 1.32 4.90 4.05; H25 0.27 4.87 2.58; Cl26 1.09 -2.07 1.79; Si(s) -0.06 0.04 -1.51; Co(s) 1.00 -1.82 -0.54; Co(s) -2.25 0.05 -0.70; Co(s) 1.03 1.94 -0.73; Si(s) 2.19 0.17 0.04; Si(s) -1.32 -1.83 0.10; Si(s) -1.15 1.93 -0.08; Si(s) 2.11 3.83 0.10"}}, "notes": ["Whatever has over nine atoms other than H is in a wider cell than the rest. Each energy is taken against its own cell's clean slab.", "Another path has a saddle in rev-vdW-DF2, at +0.15 eV from this top."], "run_times": ["a search for a fragment's poses with the learned potential PET-MAD (170 atoms): 3,366 s on 16 vCPUs (Intel Xeon).", "a search for a step's saddles with the learned potential PET-MAD (170 atoms): 2,262 s on 16 vCPUs (AMD EPYC).", "rev-vdW-DF2 search for a saddle and its ends in our DFT code, with the learned potential PET-MAD choosing the steps, 2 runs (170 atoms): 3,802 to 5,361 s each on 16 vCPUs (Intel Xeon).", "rev-vdW-DF2 relaxation of a slab in our DFT code (144 atoms): 66 s on 16 vCPUs (AMD EPYC).", "rev-vdW-DF2 single point on a slab in our DFT code, with a search for lower electronic states, 3 runs (144 to 170 atoms): 46 to 1,070 s each on 16 vCPUs (AMD EPYC).", "r²SCAN+rVV10 single point on a slab in our DFT code, with a search for lower electronic states, 2 runs (144 to 170 atoms): 290 to 345 s each on 16 vCPUs (AMD EPYC).", "optB88-vdW single point on a slab in our DFT code, with a search for lower electronic states, 2 runs (144 to 170 atoms): 100 to 118 s each on 16 vCPUs (AMD EPYC).", "RPBE single point on a slab in our DFT code, with a search for lower electronic states, 2 runs (144 to 170 atoms): 107 to 285 s each on 16 vCPUs (AMD EPYC, Intel Xeon).", "searches for saddles and their ends with a learned potential, and not DFT (170 atoms): 11 s on one shared H100.", "rev-vdW-DF2 force constants of an adsorbate by finite differences in our DFT code, 5 runs (170 atoms): 923 to 3,359 s each on 16 vCPUs (AMD EPYC, Intel Xeon)."]}